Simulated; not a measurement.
{"formula": "Cu2CrSe4", "space_group": "P-42m", "property": "one free layer's structure and bands, and the energy to peel it off the crystal", "method": {"name": "r²SCAN+rVV10, with HSE06 for the gap that is marked so", "program": "dft", "known_error": "In our tests its exfoliation energies lay within the wide scatter of measurements for three crystals and 35% under the one measurement for a fourth, the gaps of 11 monolayers were on average a fifth narrower than tunnelling spectra give on a substrate (which itself narrows them), and the ionisation energies of three dichalcogenides were within 0.15 eV of the usual values on a substrate, so that with the narrow gaps their affinities came out 0.4 to 0.6 eV too large, while wide-gap BN's ionisation energy was 1.5 eV too small. Those tests were all without HSE06."}, "notes": ["The layer's values leave out spin–orbit coupling.", "The shortest contact between the crystal's layers is Se–Se.", "The layer was relaxed with about 14 Å of vacuum between its images, keeping its symmetry, and wasn't tested for distortions or unstable vibrations. Its cell is converged to about 0.3% by its stress, with any steps made between relaxations in fixed cells.", "The space group and the ground state are the bulk crystal's, as are the sizes of the errors in the later notes, though their warnings about the method hold for the layer too.", "The remaining notes are on the crystal's structure and ground state.", "r²SCAN+rVV10 puts Cu's and Ag's filled d levels too high, so such a compound's gap is typically 0.6 to 1.1 eV too narrow, and can close."], "caution": "Some of these results are doubtful; see the notes after them.", "structure": {"free_layer": {"layer_group_in_its_standard_setting": "p-42m", "cell": {"a": 5.38, "b": 5.38, "gamma": 90.0}, "columns": ["element", "x", "y", "height_Å"], "atoms": [["Cu", 0.0, 0.5, 0.0], ["Cu", 0.5, 0.0, 0.0], ["Cr", 0.0, 0.0, 0.0], ["Se", 0.2345, 0.7655, -1.388], ["Se", 0.7655, 0.2345, -1.388], ["Se", 0.2345, 0.2345, 1.388], ["Se", 0.7655, 0.7655, 1.388]], "relaxed_in": "r²SCAN+rVV10"}, "bulk_crystal": {"cell": {"a": 5.37, "c": 5.41}, "sites": [["Cu", "2e", 0.5, 0, 0], ["Cr", "1a", 0, 0, 0], ["Se", "4n", 0.2342, 0.2342, 0.258]], "relaxed_in": "r²SCAN+rVV10", "starting_structure": "a calculated one, made by putting other elements into a structure from the Materials Project or the Crystallography Open Database and relaxing it with the learned potential PET-OMat"}}, "values": {"exfoliation_energy_meV_per_Å2": 21.4, "exfoliation_energy_meV_per_atom": 88, "exfoliation_energy_from_a_better_stacking_meV_per_Å2": 23.3, "layer_band_gap_eV": 0.27, "layer_gap_is_direct": false, "layer_least_direct_gap_eV": 0.66, "layer_valence_top_at": "M", "layer_conduction_bottom_at": "Γ", "layer_band_gap_hse06_eV": 0.97, "layer_ionisation_energy_eV": 5.1, "layer_electron_affinity_eV": 4.83, "layer_magnetic_order": "none", "layer_thickness_between_outermost_nuclei_Å": 2.78, "layer_strain_when_freed_percent": 0.2, "layer_spacing_in_the_crystal_Å": 5.41, "shortest_contact_between_layers_Å": 3.63}, "ground_state": {"method": "r²SCAN+rVV10", "program": "dft", "energy_above_hull_meV_per_atom": 152, "magnetic_order": "none"}, "notes_on_the_results": {"notes": ["Those differ slightly, which adds to the error of any difference between the runs, and can by itself fail a check.", "By an estimate from runs of rigid layers, the crystal would gain 1.9 meV/Å² by sliding its layers to another stacking.", "Where the edges lie is less sure than the gap, since other valleys may come close.", "In HSE06, by the DFT code, at the same positions and without spin–orbit coupling, the layer's gap is 0.97 eV, indirect by 0.39 eV. The crystal's gap in HSE06 is 0.82 eV.", "The remaining notes are on the crystal's structure and ground state.", "Another structure of this formula, one built by analogy with a form of Cu₂WSe₄, in space group I-42m, lies 8 meV per atom below the crystal."]}, "run_times": {"this_property": ["r²SCAN+rVV10 single point, 9 runs (7 atoms): from 12 s (36 k-points, cell with vacuum) to 30 s (252 k-points) on 4 vCPUs (AMD EPYC), summing to 3.0 min.", "r²SCAN+rVV10 relaxation in a fixed cell, 3 runs (7 atoms, 36 k-points, cell with vacuum, 4 steps): 15 to 19 s each on 4 vCPUs (AMD EPYC), summing to 51 s.", "r²SCAN+rVV10 single point with band energies, 2 runs (7 atoms, 36 k-points, cell with vacuum): 18 s (bands at 12 k-points) and 25 s (bands at 40 k-points) on 4 vCPUs (AMD EPYC).", "HSE06 single point with band energies, 2 runs (7 atoms, bands at 2 k-points): 27 s (5×5×5 k-mesh) and 30 s (36 k-points) on 16 vCPUs (AMD EPYC).", "HSE06 single point (7 atoms, 36 k-points): 26 s on 16 vCPUs (AMD EPYC).", "HSE06 single point (7 atoms, 5×5×5 k-mesh): 38 s on 16 vCPUs (AMD EPYC).", "HSE06 single point with band energies (7 atoms, 5×5×5 k-mesh, bands at 5 k-points): 49 s on 16 vCPUs (AMD EPYC).", "Together these used 64 vCPU-minutes."]}}